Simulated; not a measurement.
{"formula": "Cu2ZnGeTe2S2", "space_group": "Fmm2", "property": "surface energy and work function", "of": {"face": "(0 0 1)", "terminations": ["half a plane of Cu, with 2 S at 1.08 Å beneath it as cut", "half a plane of Cu, with 2 Te at 1.63 Å beneath it as cut"]}, "method": {"name": "r²SCAN on a slab", "program": "dft", "known_error": "In our r²SCAN tests, work functions were 0.2 eV too low on average and up to 0.7 (37 faces of 16 crystals), and five elements' mean surface energies within 21% of measurement; compounds' are untested."}, "notes": ["The surface stress is rough: in our test on one face of a metal, it went from 0.8 to 1.9 N/m with the mesh and the thickness.", "The cut leaves half of one plane on each side, and a face that ends in a whole plane can have very different values.", "The cut breaks 6.2 Cu–S (2.30 Å) and 6.2 Cu–Te (2.56 Å) bonds per nm², for the two new faces together.", "The slab's two sides differ, so its energy and stress are their means, and any pair of numbers is in the order of the terminations.", "The slab is bare and stoichiometric. A learned potential (PET-OMat) chose its cut and starting positions, from which r²SCAN relaxed it, with its middle held. A reconstruction may have been missed, and no other thickness was tried.", "The values leave out spin–orbit coupling.", "The remaining notes are on the crystal's structure and ground state.", "r²SCAN puts Cu's and Ag's filled d levels too high, so such a compound's gap is typically 0.6 to 1.1 eV too narrow, and can close."], "caution": "Some of these results are doubtful; see the notes after them.", "values": {"mean_surface_energy_J_per_m2": 0.44, "work_function_eV": [4.87, 4.07], "mean_tensile_surface_stress_averaged_over_directions_N_per_m": -0.5, "outer_atoms_move_out_from_slab_middle_A": [{"Cu": -0.9}, {"Cu": -1.12}]}, "structure": {"cell": {"a": 7.926, "b": 8.093, "c": 11.292}, "sites": [["Cu", "8b", 0.25, 0.25, 0], ["Zn", "4a", 0, 0, 0.2077], ["Ge", "4a", 0, 0, 0.7165], ["Te", "8c", 0, 0.2484, 0.3559], ["S", "8d", 0.2385, 0, 0.596]], "relaxed_in": "r²SCAN", "starting_structure": "a calculated one from the Open Quantum Materials Database", "slab": {"atoms": 24, "thickness_A": 16.9, "surface_cell": {"a": 5.66, "b": 5.66, "gamma": 91.2}}}, "ground_state": {"method": "r²SCAN", "program": "dft", "energy_above_hull_meV_per_atom": 87, "magnetic_order": "none"}, "notes_on_the_results": {"notes": ["Relaxing moves Cu atoms by up to 1.1 Å, so the values are of a face that has rearranged, and may no longer end as it was cut.", "Another cut of this face gives 0.45 J/m², as the mean of its two sides.", "Another cut of this face gives 0.48 J/m², as the mean of its two sides."]}, "run_times": {"this_property": ["The learned potential PET-OMat, first guess at the structure, which DFT may not use (8 atoms): 11 s on 4 vCPUs (AMD EPYC).", "The learned potential PET-OMat, screening and relaxations of candidate slabs, 3 runs (at most 112 atoms): from 90 s (1 face) to 5.0 min (13 faces) on 16 vCPUs, summing to 8.0 min.", "r²SCAN relaxation in a fixed cell, 5 runs (cell with vacuum): from 57 s (24 atoms, 36 k-points, 6 steps) to 5.2 min (48 atoms, 28 k-points, 13 steps) on 16 vCPUs (AMD EPYC), summing to 13 min.", "r²SCAN single point, 9 runs: from 27 s (8 atoms, 1,200 k-points) to 3.4 min (48 atoms, 48 k-points, cell with vacuum) on 16 vCPUs (AMD EPYC), summing to 14 min.", "r²SCAN single point with band energies (48 atoms, 48 k-points, bands at 17 k-points, cell with vacuum): 3.8 min on 16 vCPUs (AMD EPYC).", "Together these used 10 vCPU-hours.", "These runs were for 5 cuts of its faces together."]}}